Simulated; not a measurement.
{"material": "perovskite SrTiO₃ with 1 Hf for Ti in 4 formula units, as a (001) film at 0% biaxial strain", "wanted": "its permittivity, soft modes and gap, as a capacitor's dielectric", "series": ["perovskite SrTiO₃ with 1 M for Ti in 4 formula units, as a (001) film at 0% biaxial strain: M changes", "perovskite SrTiO₃ with 1 Hf for Ti in 4 formula units, as a (001) film under biaxial strain: the strain changes", "perovskite SrTiO₃ with 1 Hf for Ti in 4 formula units, as a (hkl) film at 0% biaxial strain: the film's plane changes"], "method": "Plane-wave PAW DFT in VASP 6.6.1 (a patched build, r10), at 0 K and without spin, in a neutral periodic cell, Sr₄Ti₃HfO₁₂. It has a cutoff of 600 eV, mostly the GW potentials, a correction for Pulay stress, and 16 k-points, moved a quarter of a step off Γ. The learned potential PET-MAD searched for distortions from 33 shaken starts, and PBEsol relaxed its lowest 3 minima and went on from the lowest. Each functional relaxed the atoms and the lattice itself, and went on downhill wherever a vibration at Γ was unstable, alone or with a strain, whose stiffness was taken from the learned potential. So only distortions with this cell's period were tried. The film is a bulk cell with no surfaces, which can stretch and shear out of its plane. Its strain is counted from the stress-free cell's lattice in the same functional, made cubic at its own volume, and is positive in tension. Force constants are by central differences: along all 57 directions in PBEsol, and along the soft and polar ones (12 in r²SCAN+rVV10 and 15 in the LDA) in the others, with PBEsol's between the rest. Optical permittivities and Born charges are by perturbation theory, which VASP doesn't have for meta-GGAs. So each permittivity that is labelled r²SCAN+rVV10 has that functional's structure and forces, but PBEsol's optical part and Born charges on that structure. For fields of 1 MV/cm, the atoms are relaxed at fixed strain under the field's forces on their zero-field Born charges, with the symmetry that the field leaves. Gaps are on a finer mesh through Γ. A hybrid's is for the r²SCAN+rVV10 structure, as PBEsol's gap there plus the hybrid's change from it on a coarse mesh. The dielectric-dependent hybrid is PBE0 with its share of exact exchange set to 1 over PBEsol's mean optical permittivity there.", "definitions": "Permittivities are relative and at fixed strain, for one domain with classical ions at 0 K, and have no part from moving walls, hopping defects or carriers. a, b and c are the conventional axes of the ideal perovskite structure, as this cell deforms them. Where it shears them, values along a, b and c are along the three perpendicular directions that lie nearest to them. A mean is a third of the trace. A numerical range is for every force constant being 0.1 eV/Å² stiffer or softer, and a permittivity is given as over a value where a direction that carries a dipole is too flat to resolve. The permittivity between two fields is the change in electric displacement over the change in field, each applied to the relaxed cell. An axis's soft mode is the lowest transverse vibration that gives at least a tenth of the ions' permittivity along it, or else the one that gives most. Where several give about a tenth, a slight change in the forces can change which that is. Even with no strain, a film's plane can split equal vibrations, and so their share. A negative frequency is an imaginary one. A polar distortion is one that allows a polarisation which the ions on their ideal sites wouldn't, and may be only a dopant's off-centring. Shifts are from the nearest ideal sites, less the anions' mean shift. Their polarisation has no part from the electrons, and includes that of the atoms that move around a dopant or vacancy, which isn't ferroelectricity. Space groups hold within 0.012 Å, and coordinations are Hoppe's effective ones. A cell's framework is the bonds of the cations on Ti's sites, up to 1.3 times each one's mean length. The cell counts as its phase while it keeps most of the ideal framework's bonds, gains few others, and keeps roughly its shape, so it may be tilted, distorted, or rebuilt around a dopant.", "known_errors": ["Against measurements, where the first method is judged by marks that were set beforehand. In these checks alone, a cell with any polar distortion counts as having a 1/ε of 0, since none of the measured crystals is ferroelectric.", "1/ε of titanates and KTaO₃ at room temperature, in r²SCAN+rVV10, PBEsol and the LDA: 5 values are off by a mean 46%, 61% and 32%, or with signs −43%, −61% and −12% (mark 20%). That misses. Scored again afterwards, with each polar cell's own permittivity: 5 values are off by a mean 36%, 42% and 32%, or with signs −33%, −41% and −12%.", "1/ε of rutile, titanates and BaZrO₃ under 50 K, in r²SCAN+rVV10, PBEsol and the LDA: 6 values are off by a mean 32%, 49% and 31%, or with signs −27%, −49% and −2.7% (mark 20%). That misses.", "1/ε between undoped oxides or their axes, in r²SCAN+rVV10, PBEsol and the LDA: 20 changes are off by 23%, 24% and 26% of their mean size (mark 50%); the sign is right in 20, 20 and 20 of 20 (mark 80%). That passes. Scored again afterwards, with each polar cell's own permittivity: 20 changes are off by 24%, 26% and 26% of their mean size; the sign is right in 20, 19 and 20 of 20.", "1/ε with doping or alloying, in rutile, perovskites and MgO, where Al in rutile has only a sign, in r²SCAN+rVV10, PBEsol and the LDA: 7 changes are off by 132%, 122% and 136% of their mean size (mark 50%); the sign is right in 8, 5 and 7 of 10 (mark 80%). That misses. Scored again afterwards, with each polar cell's own permittivity: 7 changes are off by 62%, 72% and 63% of their mean size; the sign is right in 8, 6 and 7 of 10.", "Whether a crystal, alloy or strained film is ferroelectric when cold, in r²SCAN+rVV10, PBEsol and the LDA: it's right in 17, 15 and 17 of 19 (mark 80%). That passes.", "Anatase's soft mode under strain, with no measurement on strained rutile, in r²SCAN+rVV10, PBEsol and the LDA: 3 changes are off by 113%, 121% and 62% of their mean size (mark 50%); the sign is right in 3, 3 and 3 of 3 (mark 100%). That misses.", "SrTiO₃'s permittivity between ±1 MV/cm at room temperature, from a fit that is probably extrapolated, and which of two directions in rutile a field lowers more, in r²SCAN+rVV10, PBEsol and the LDA: 1 value is off by 39%, 54% and 17%, or with signs 39%, 54% and 17% (mark 30%); the sign is right in 1, 1 and 1 of 1 (mark 100%). That misses.", "Undoped oxides' soft modes at room temperature, in r²SCAN+rVV10, PBEsol and the LDA: 11 values are off by a mean 17%, 27% and 15%, or with signs −14%, −27% and −9% (mark 15%). That misses.", "Lattice constants from rutile to RuO₂, IrO₂ and SnO₂, in r²SCAN+rVV10, PBEsol and the LDA: 6 changes are off by 10%, 17% and 16% of their mean size (mark 20%); the sign is right in 6, 6 and 6 of 6 (mark 100%). That passes.", "Undoped oxides' lattice constants at room temperature, in r²SCAN+rVV10, PBEsol and the LDA: 12 values are off by a mean 0.2%, 0.3% and 1.2%, or with signs −0.2%, −0.3% and −1.2% (mark 0.5%). That passes.", "Undoped oxides' optical permittivity, which for the first method is PBEsol's on its structure, in r²SCAN+rVV10, PBEsol and the LDA: 7 values are off by a mean 15%, 16% and 15%, or with signs 15%, 16% and 15% (mark 10%). That misses.", "Undoped oxides' gaps, mostly optical ones, in HSE06, the dielectric-dependent hybrid, r²SCAN+rVV10, PBEsol and the LDA: 18 values are off by a mean 8%, 6%, 29%, 42% and 40%, or with signs −2.6%, 3.0%, −29%, −42% and −40% (mark 10%); 11 changes are off by 38%, 20%, 38%, 48% and 43% of their mean size (mark 50%); the sign is right in 10, 11, 10, 9 and 10 of 11 (mark 80%). That passes.", "Undoped SrTiO₃ is slightly ferroelectric here in r²SCAN+rVV10 and PBEsol, but not in the LDA, so a change that undoes this can raise its permittivity. The real crystal isn't polar even when cold, because of its ions' quantum motion, which is left out here.", "A ferroelectric cell's permittivity is that of one frozen domain. So a dopant or strain that makes it more polar can lower it here, and yet raise it at room temperature, by bringing the Curie point nearer. No such permittivity has a check against measurements.", "A finer k-mesh moved a soft mode's force constant by up to 0.1 eV/Å² in rutile, anatase and SrTiO₃, which is about 3% of a permittivity of 100, and 30% of one of 1,000. Equivalent axes can differ by as much. Four cases were repeated whole on finer meshes, which moved their gaps by under 1%.", "In the first 63 repeats in Quantum ESPRESSO, with other potentials, PBEsol's 1/ε differed by a median 3%. Soft crystals differed more: KTaO₃'s permittivity was about 330 here and 2,500 there, and BaO's 109 and 75.", "A doped cell is one arrangement, and not an average over them. So the arrangement, and the cell's shape, can decide the sign of a change, and of a trend with the share.", "The learned potential slightly favours polar forms. Of the first 135 cells that were searched again from another seed, two ended lower, by 1 and 4 meV per formula unit. "], "doubts": ["Some of these results are doubtful; see the notes after them."], "static_permittivity_normal_to_the_film": {"r²SCAN+rVV10": 51.6, "PBEsol": 51.7, "LDA": 63.4}, "static_permittivity_along_a_b_c": {"r²SCAN+rVV10": [106, 97.1, 51.6], "PBEsol": [90.7, 81.1, 51.7], "LDA": [164, 119, 63.4]}, "mean_static_permittivity": {"r²SCAN+rVV10": 85.0, "PBEsol": 74.5, "LDA": 115}, "principal_static_permittivities": {"r²SCAN+rVV10": [51.5, 87.4, 116], "PBEsol": [51.5, 76.6, 95.4], "LDA": [61.7, 117, 167]}, "optical_permittivity_along_a_b_c": {"PBEsol on the r²SCAN+rVV10 structure": [5.56, 5.55, 5.49], "PBEsol": [5.52, 5.51, 5.43], "LDA": [5.65, 5.62, 5.56]}, "normal to the film": {"static_permittivity's_numerical_range": {"r²SCAN+rVV10": [48.6, 59.8], "PBEsol": [48.4, 59.4], "LDA": [57.7, 73.3]}, "permittivity_between_fields_of_±1_MV_per_cm": {"r²SCAN+rVV10": 57.2, "PBEsol": 54.2, "LDA": 191}, "polarisation_gained_in_each_field_uC_per_cm2": {"r²SCAN+rVV10": [5.83, 4.12], "PBEsol": [5.24, 4.17], "LDA": [28.71, 4.86]}, "energy_stored_in_each_field_J_per_cm3": {"r²SCAN+rVV10": [3.23, 2.07], "PBEsol": [2.8, 2.04], "LDA": [3.4, 2.33]}}, "soft_mode_along_a_b_c_per_cm": {"r²SCAN+rVV10": [97, 95, 51], "PBEsol": [93, 89, 52], "LDA": [23, 91, 54]}, "its_share_of_the_ions'_permittivity": {"r²SCAN+rVV10": [0.12, 0.16, 0.12], "PBEsol": [0.13, 0.11, 0.1], "LDA": [0.23, 0.15, 0.12]}, "the_cell's_lowest_and_highest_optical_vibration_per_cm": {"PBEsol": [32, 825]}, "gap_eV": {"r²SCAN+rVV10": 2.65, "PBEsol": 2.35, "LDA": 2.19, "HSE06": 3.79, "dielectric-dependent hybrid": 3.9}, "dielectric-dependent_hybrid's_share_of_exact_exchange": 0.181, "space_group": {"r²SCAN+rVV10": "P1, with a polar distortion", "PBEsol": "P1, with a polar distortion", "LDA": "P1, with a polar distortion"}, "a_b_c_A": {"r²SCAN+rVV10": [3.946, 3.946, 3.969], "PBEsol": [3.942, 3.942, 3.961], "LDA": [3.903, 3.903, 3.926]}, "angles_deg": {"r²SCAN+rVV10": [89.9, 89.9, 90.0], "PBEsol": [89.9, 89.9, 90.0], "LDA": [89.9, 89.8, 90.0]}, "volume_per_formula_unit_A3": {"r²SCAN+rVV10": 61.78, "PBEsol": 61.55, "LDA": 59.8}, "mean_polar_shift_of_Ti_along_a_b_c_A": {"r²SCAN+rVV10": [0.047, 0.049, -0.076], "PBEsol": [0.058, 0.06, -0.085], "LDA": [0.036, 0.043, -0.067]}, "polarisation_of_the_ions'_shifts_by_formal_charges_uC_per_cm2": {"r²SCAN+rVV10": 12.2, "PBEsol": 15.1, "LDA": 11.1}, "mean_angle_at_the_anions_that_join_octahedra_deg": {"r²SCAN+rVV10": 167.8, "PBEsol": 166.0, "LDA": 166.1}, "as_a_film": {"normal_along_a_b_c": [0.0, 0.0, 1.0], "mean_stress_in_the_plane_GPa": {"r²SCAN+rVV10": 1.1, "PBEsol": 0.9, "LDA": 1.2}, "energy_over_the_stress-free_cell_meV_per_formula_unit": {"r²SCAN+rVV10": 2.4, "PBEsol": 1.6, "LDA": 2.9}}, "what_explains_them_in_r²SCAN+rVV10": {"by_element": {"Sr": {"mean_bond_A": 2.742, "shortest_bond_A": 2.553, "coordination": 10.7, "largest_shift_A": 0.11, "mean_PBEsol_born_charge_along_a_b_c_e": [2.52, 2.51, 2.6]}, "Hf": {"mean_bond_A": 2.057, "shortest_bond_A": 2.044, "coordination": 6.0, "largest_shift_A": 0.03, "mean_PBEsol_born_charge_along_a_b_c_e": [6.38, 6.38, 6.48]}, "Ti": {"mean_bond_A": 1.95, "shortest_bond_A": 1.862, "coordination": 5.7, "largest_shift_A": 0.13, "mean_PBEsol_born_charge_along_a_b_c_e": [6.57, 6.55, 6.33]}, "O": {"largest_shift_A": 0.35, "mean_PBEsol_born_charge_along_a_b_c_e": [-3.01, -3.01, -2.99]}}, "framework's_bonds": {"ideal": 24, "lost": 0, "new": 0}, "valence_edge": {"over_the_mean_potential_at_the_oxygen_cores_eV": 121.99, "elements'_shares": {"O": 0.98}}, "conduction_edge": {"over_the_mean_potential_at_the_oxygen_cores_eV": 124.65, "elements'_shares": {"Ti": 0.92, "O": 0.06}}}, "changes": {"from": "perovskite SrTiO₃ with 1 Hf for Ti in 4 formula units, stress-free", "1000 over the mean static permittivity": {"r²SCAN+rVV10": 7.0, "PBEsol": 3.1, "LDA": 4.0, "methods_agree_on_the_sign": "yes"}, "the gap, in eV": {"r²SCAN+rVV10": 0.14, "PBEsol": 0.12, "LDA": 0.1, "HSE06": 0.15, "dielectric-dependent hybrid": 0.16, "methods_agree_on_the_sign": "yes"}}, "a_further_search": "A search three times as long as the first, from another seed, ended no more than 0.5 meV per formula unit lower in PBEsol.", "r²SCAN+rVV10_structure": {"cell_A": [[3.946, 3.946, 0.0], [3.946, -3.946, 0.0], [-0.012, -0.012, -7.937]], "fractional_positions": {"Sr": "0.0096 0.0005 0.4948; 0.0010 0.9982 0.0109; 0.5077 0.4998 0.4949; 0.5029 0.5013 0.0107", "Hf": "0.0005 0.4996 0.7500", "Ti": "0.0121 0.4998 0.2499; 0.5011 0.9993 0.7612; 0.5118 0.0004 0.2596", "O": "0.9965 0.4757 0.4906; 0.9920 0.5243 0.0068; 0.2136 0.2006 0.7600; 0.4926 0.0234 0.4931; 0.2536 0.2595 0.2351; 0.5011 0.9773 0.9977; 0.2967 0.7161 0.7369; 0.2369 0.7579 0.2573; 0.6990 0.2845 0.7577; 0.7819 0.7982 0.7345; 0.7533 0.2405 0.2379; 0.7362 0.7431 0.2604"}}, "notes_on_the_results": {"doubts": ["The dopants have one of several orientations to the film, the same at every strain. In the stress-free cell, PBEsol's permittivity is 52.7 normal to this plane, and 52.7 to 120 over the planes that are equivalent without dopants or distortions.", "In the LDA a field of 1 MV/cm seems to switch the cell to another polarisation or form, which may even lie slightly lower, so the permittivity between the fields includes that jump, and may not be reversible.", "In r²SCAN+rVV10, PBEsol and the LDA the cell is polar, so its permittivity may be a frozen ferroelectric's, and far from that at room temperature.", "In the LDA a vibration is so flat that the space group, and the directions of any tilts or polarisation, aren't settled."]}, "run_times": ["a search with the learned potential PET-MAD, 3 runs (20 atoms): 65 to 165 s each on 16 vCPUs (AMD EPYC, Intel Xeon).", "PBEsol relaxation in VASP, 11 runs (20 atoms): 186 to 1,052 s each on 16 vCPUs (AMD EPYC, Intel Xeon).", "PBEsol forces on displaced atoms in VASP, 14 runs (20 atoms): 642 to 1,332 s each on 16 vCPUs (AMD EPYC, Intel Xeon).", "r²SCAN+rVV10 relaxation in VASP, 4 runs (20 atoms): 624 to 1,263 s each on 16 vCPUs (AMD EPYC, Intel Xeon).", "PBEsol permittivity and Born charges by perturbation theory in VASP, 3 runs (20 atoms): 616 to 809 s each on 16 vCPUs (AMD EPYC).", "r²SCAN+rVV10 forces on displaced atoms in VASP, 14 runs (20 atoms): 448 to 1,258 s each on 16 vCPUs (AMD EPYC).", "r²SCAN+rVV10 relaxation under constant forces in VASP, 3 runs (20 atoms): 662 to 1,245 s each on 16 vCPUs (AMD EPYC).", "r²SCAN+rVV10 levels on a fine mesh in VASP (20 atoms): 365 s on 16 vCPUs (AMD EPYC).", "PBEsol relaxation under constant forces in VASP, 2 runs (20 atoms): 243 to 318 s each on 16 vCPUs (AMD EPYC).", "PBEsol levels on a fine mesh in VASP, 3 runs (20 atoms): 138 to 279 s each on 16 vCPUs (AMD EPYC, Intel Xeon).", "LDA relaxation in VASP, 2 runs (20 atoms): 359 to 380 s each on 16 vCPUs (AMD EPYC).", "LDA forces on displaced atoms in VASP, 6 runs (20 atoms): 353 to 710 s each on 16 vCPUs (AMD EPYC, Intel Xeon).", "LDA permittivity and Born charges by perturbation theory in VASP (20 atoms): 455 s on 16 vCPUs (Intel Xeon).", "LDA relaxation under constant forces in VASP, 2 runs (20 atoms): 535 to 1,160 s each on 16 vCPUs (AMD EPYC).", "LDA levels on a fine mesh in VASP (20 atoms): 209 s on 16 vCPUs (AMD EPYC).", "HSE06 single point in VASP, 2 runs (20 atoms): 544 to 596 s each on 32 vCPUs (AMD EPYC).", "dielectric-dependent hybrid single point in VASP (20 atoms): 552 s on 32 vCPUs (Intel Xeon)."]}